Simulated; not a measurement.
{"formula": "LaNpN3", "space_group": "Imma", "property": "electric field gradients and quadrupole couplings", "method": {"name": "r²SCAN", "program": "dft", "known_error": "In our tests on 74 crystals, none a known magnet or with a U, 83 quadrupole couplings lay typically 10% from the measured ones, but small ones can be far off, and in four salts with nearly degenerate d orbitals Fe's Mössbauer splittings were mostly 1.6 to 3 times too large."}, "notes": ["The gradients are for atoms at rest. Vzz is the tensor's principal value of largest size. A coupling is the size of eQVzz/h, for the isotope's tabulated quadrupole moment Q (Stone, IAEA, INDC(NDS)-0833, 2021). A site's number counts its element's sites in the structure's order.", "Spin–orbit coupling is left out, which can move the gradients at and beside Np. In our tests it moved some heavy elements' by next to nothing, and Bi's in Bi₂Se₃ by over half.", "The gradients are those of the magnetic state, whose order, uneven filling of the orbitals or slight distortion can give a site a gradient or an asymmetry that the structure's symmetry forbids. Where it makes a site's atoms differ, the largest is given. An NQR line leaves out the hyperfine field of that order, which would split it.", "The remaining notes are on the crystal's structure and ground state.", "A partly filled 5f shell has several states in r²SCAN, and a calculation can end in one that is up to 0.1 eV per atom above the lowest, with another gap and another ranking of the magnetic orders.", "The ground state's moments on neptunium are the spins alone, without the orbital moments that spin–orbit coupling brings. The real moments on neptunium, and their order, may be quite different, or they may vanish.", "r²SCAN puts the filled 5f levels of neptunium too high and the empty ones too low, so the real gap may be much wider than r²SCAN's.", "With spin–orbit coupling a gap in r²SCAN is usually too narrow, so it needn't be nearer the real one than the gap without.", "r²SCAN can choose the wrong magnetic order, or give one to a crystal that really has none."], "caution": "The crystal's structure or ground state is in some doubt; see the notes after the results.", "structure": {"cell": {"a": 5.905, "b": 8.388, "c": 5.991}, "sites": [["La", "4e", 0, 0.25, 0.4898], ["Np", "4a", 0, 0, 0], ["N", "4e", 0, 0.25, 0.9077], ["N", "8g", 0.25, 0.0516, 0.25]], "relaxed_in": "r²SCAN", "starting_structure": "a calculated one, made by putting other elements into a structure from the Materials Project or the Crystallography Open Database and relaxing it with the learned potential PET-OMat"}, "values": {"sites": {"La": {"Vzz_1e21_V_per_m2": -11.0, "asymmetry": 0.71, "isotope": "139La", "quadrupole_coupling_size_MHz": 54.7, "highest_NQR_line_MHz": 11.1}, "Np": {"Vzz_1e21_V_per_m2": null}, "N1": {"Vzz_1e21_V_per_m2": 0.91, "asymmetry": 0.67, "Vzz_axis": "along a", "isotope": "14N", "quadrupole_coupling_size_MHz": 0.45, "highest_NQR_line_MHz": 0.413}, "N2": {"Vzz_1e21_V_per_m2": -0.47, "asymmetry": 0.51, "Vzz_axis": "at 17° to its shortest bond (to Np)", "isotope": "14N", "quadrupole_coupling_size_MHz": 0.233, "highest_NQR_line_MHz": 0.205}}}, "ground_state": {"method": "r²SCAN", "program": "dft", "energy_above_hull_meV_per_atom": 8, "magnetic_order": "antiferromagnetic"}, "notes_on_the_results": {"notes": ["In 10²¹ V/m², Vzz comes out as −13.3 (asymmetry 0.63) at Np. That isn't given as a value, since the f shell may be partly filled, and this calculation can't be relied on for which of its orbitals are filled.", "By Löwdin's projections, N1's p orbital along the axis of Vzz holds 1.34 electrons, and the two across it 1.30 each on average; N2's p orbital along the axis of Vzz holds 1.26 electrons, and the two across it 1.34 each on average. These counts move charge from anions to cations, so they compare only between sites with like neighbours, and to about 0.03 electron. In our tests an imbalance of under 0.2 electron followed the gradient poorly.", "The remaining notes are on the crystal's structure and ground state.", "The crystal lies 8 meV per atom above another structure of this formula, one built by analogy with a form of LaUN₃, in space group Pnma."]}, "run_times": {"this_property": ["r²SCAN single point with electric field gradients (10 atoms, 300 k-points, spin-polarised): 35 s on 16 vCPUs (Intel Xeon).", "r²SCAN single point (10 atoms, 300 k-points, spin-polarised): 43 s on 16 vCPUs (Intel Xeon).", "Together these used 21 vCPU-minutes."]}}